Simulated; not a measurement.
{"formula": "LaOCl", "space_group": "P4/nmm", "property": "the gap in a hybrid that is tuned to an exact condition in this crystal", "method": {"name": "an optimally tuned hybrid, starting from the crystal as relaxed in r²SCAN", "program": "Our DFT code; Quantum ESPRESSO 7.5 and the patched development version 8.0dev_s227 for the tuning; Wannier90 4.0.3", "run_in": "an optimally tuned hybrid with spin–orbit coupling", "in_general": "It is a PBE-based variant of Wing et al.'s hybrid (arXiv:2012.03278). Exact exchange has a share 1/ε∞ at long range. At short range it is tuned until removing an electron from a valence Wannier function costs its level's depth. Elements beyond Ni bring spin–orbit coupling. On 16 simple solids' measured cells, ours missed measured gaps by 0.13 eV on average, 0.4 at worst, allowing for omitted zero-point motion. Quantum ESPRESSO gives the energies, Wannier90 the function, pydefect the images' term and our DFT code the bands. Our own scripts find the share and the function's level and spread, and take spin–orbit coupling and off-mesh edges from a simpler hybrid.", "caveats": ["With r²SCAN's permittivity in place of a hybrid's, this version's gaps lay 0.1 eV under the published method's on average in 16 solids, and 0.3 eV under at most."]}, "notes": ["The crystal as relaxed in r²SCAN was calculated, with no atom moved, in a hybrid based on PBE whose share of exact exchange changes smoothly with the distance between electrons, from one value to another, and is half-way at 1.3 Å. That distance, set by a range parameter of 0.2 per bohr, is held fixed. Quantum ESPRESSO and Wannier90 tuned the share, and our DFT code gave the bands.", "This is the gap of a rigid lattice. Zero-point motion narrows MgO's by 0.5 eV and LiF's by 1.2 (Miglio et al., arXiv:2011.12765; Engel et al., arXiv:2205.04265)."], "caution": "Some of these results are doubtful; see the notes after them.", "values": {"band_gap_by_the_optimally_tuned_hybrid_in_eV": 6.27, "excess_of_the_least_direct_gap_over_the_band_gap_by_the_optimally_tuned_hybrid_in_eV": 0, "tuned_share_of_exact_exchange_at_short_range_in_%": 22.8, "spread_of_the_Wannier_function_that_it's_tuned_on_in_Å²": 1.63}, "structure": {"origin_choice": 2, "cell": {"a": 4.119, "c": 6.947}, "sites": [["La", "2c", 0.25, 0.25, 0.1744], ["O", "2a", 0.75, 0.25, 0], ["Cl", "2c", 0.25, 0.25, 0.6317]], "relaxed_in": "r²SCAN", "starting_structure": "a measured one from the Crystallography Open Database"}, "notes_on_the_results": {"notes": ["At long range the share is 24.8%, the inverse of the electronic permittivity, which by perturbation theory in r²SCAN is 4.04, the mean of the principal values 3.88, 4.12 and 4.12.", "The share at short range was tuned on a Wannier function of the topmost isolated valence bands (6 per formula unit). Of the functions nearest to O, which make up 69% of the levels near the valence top, it had the highest mean level in a first trial. Its centre is at O, and its spread is 1.63 Å². The functions nearest to Cl make up 31%, and tuning on one of them could move the gap by a few tenths of an eV or more.", "In exact theory, taking an electron out of the highest filled level costs just that level's depth. A solid's bands are too spread out to show whether a hybrid obeys this, so it is asked of the function. In a cell of 24 atoms, with 0.66 eV added for the hole's periodic images, taking the electron out cost 0.11 eV more than the depth at a share of 20%, and 0.29 eV less than the depth at a share of 30%. A straight line through those gives the tuned share, 22.8%. An error of a tenth in the images' term would move that by 1.7 points.", "Band gap in the tuned hybrid, with spin–orbit coupling: 6.27 eV, direct, at Γ. Without the coupling the band gap is 6.33 eV.", "This crystal may have f levels at a band edge. None of the solids behind this hybrid's stated error does, so its error here may be larger."]}, "run_times": {"this_calculation": ["Our DFT code, r²SCAN DFPT permittivity and Born charges with their ground state (6 atoms, 72 k-points, further k-points of its own for the field's response): 7 s on 4 vCPUs (AMD EPYC).", "pydefect, image-charge correction: 2 s on 4 vCPUs (AMD EPYC).", "Our DFT code, PBE-based global hybrid single point with band energies (6 atoms, 75 k-points, bands at 7 k-points): 22 s on 16 vCPUs (AMD EPYC).", "Our DFT code, range-separated hybrid single point (6 atoms, 75 k-points): 10 s on 16 vCPUs (AMD EPYC).", "Our DFT code, r²SCAN+SOC single point with band energies (6 atoms, 75 k-points, with a search for the band edges over many further k-points): 6 s on 16 vCPUs (Intel Xeon).", "Our DFT code, PBE-based global hybrid+SOC single point (6 atoms, 75 k-points): 70 s on 16 vCPUs (Intel Xeon)."]}}